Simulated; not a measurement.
{"formula": "Na3LaEr2Te6", "space_group": "C2/m", "property": "electric field gradients and quadrupole couplings", "method": {"name": "r²SCAN+rVV10", "program": "our DFT code", "known_error": "In our tests on 74 crystals, 83 quadrupole couplings of various elements lay typically 10% from the measured ones, and within 25% four times in five, though small ones can be far off."}, "notes": ["The gradients are for atoms at rest. Vzz is the tensor's principal value of largest size. A coupling is the size of eQVzz/h, for the isotope's tabulated quadrupole moment Q (Stone, IAEA, INDC(NDS)-0833, 2021). A site's number counts its element's sites in the structure's order.", "Spin–orbit coupling is left out, which can move the gradients at and beside Te. In our tests it moved some heavy elements' by next to nothing, and Bi's in Bi₂Se₃ by over half.", "Any hyperfine field from the 4f moments of Er is left out.", "The remaining notes are on the crystal's structure and ground state.", "Er is calculated as trivalent, with its 4f electrons held in the core, so their moment and levels are left out. Its PAW file is pslibrary's, regenerated with an added f projector that was set by agreement with VASP.", "The gap in r²SCAN+rVV10 is typically 20 to 30% too narrow, by our tests.", "With spin–orbit coupling a gap in r²SCAN+rVV10 is usually too narrow, so it needn't be nearer the real one than the gap without.", "The ground state's values with spin–orbit coupling are our DFT code's without it, plus the changes that VASP finds in r²SCAN, since our DFT code can't add it with our PAW files that hold 4f electrons in the core."], "caution": "The crystal's structure or ground state is in some doubt; see the notes after the results.", "values": {"sites": {"Na1": {"Vzz_1e21_V_per_m2": -0.34, "asymmetry": 0.02, "Vzz_axis": "towards a neighbouring Te", "isotope": "23Na", "quadrupole_coupling_size_MHz": 0.857, "highest_NQR_line_MHz": 0.429}, "Na2": {"Vzz_1e21_V_per_m2": 0.175, "asymmetry": 0.37, "Vzz_axis": "towards a neighbouring Te", "isotope": "23Na", "quadrupole_coupling_size_MHz": 0.441, "highest_NQR_line_MHz": 0.225}, "La": {"Vzz_1e21_V_per_m2": 1.55, "asymmetry": 0.17, "isotope": "139La", "quadrupole_coupling_size_MHz": 7.73, "highest_NQR_line_MHz": 1.65}, "Er": {"Vzz_1e21_V_per_m2": null}, "Te1": {"Vzz_1e21_V_per_m2": -4.13, "asymmetry": 0.15}, "Te2": {"Vzz_1e21_V_per_m2": -3.87, "asymmetry": 0.27}}}, "structure": {"cell": {"a": 7.696, "b": 13.337, "c": 7.848, "beta": 109.15}, "sites": [["Na", "2a", 0, 0, 0], ["Na", "4g", 0, 0.3377, 0], ["La", "2d", 0, 0.5, 0.5], ["Er", "4h", 0, 0.1674, 0.5], ["Te", "4i", 0.2316, 0, 0.7367], ["Te", "8j", 0.247, 0.1735, 0.2627]], "relaxed_in": "r²SCAN+rVV10", "starting_structure": "a calculated one from the Alexandria database"}, "ground_state": {"method": "r²SCAN+rVV10", "program": "our DFT code", "energy_above_hull_meV_per_atom": 6, "magnetic_order_without_4f_moments": "none"}, "notes_on_the_results": {"notes": ["In 10²¹ V/m², Vzz comes out as −0.67 (asymmetry 0.17) at Er. That isn't given as a value, since the 4f electrons are frozen as a round shell, which leaves out their own gradient.", "The remaining notes are on the crystal's structure and ground state.", "The ground state's band edges weren't searched for again with spin–orbit coupling, so its gap with that may be too wide."]}, "run_times": {"this_property": ["Our DFT code, r²SCAN+rVV10 single point with electric field gradients (12 atoms, 108 k-points): 8 s on 16 vCPUs (AMD EPYC)."]}}